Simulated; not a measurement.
{"formula": "K2CaZn2Se4", "space_group": "C2/m", "property": "band gap", "method": {"name": "HSE06, without phonons or spin–orbit coupling, but for the values that name the coupling", "program": "dft", "known_error": "In our tests on 150 semiconductors to which it gave 1 to 4 eV, HSE06 missed the measured gap by 0.3 eV on average, and was up to about 1 eV too narrow in ionic ones."}, "notes": ["Coordinates of k are in the reciprocal axes of the conventional cell."], "structure": {"cell": {"a": 15.613, "b": 4.091, "c": 7.838, "beta": 109.88}, "sites": [["K", "4i", 0.1246, 0, 0.5461], ["Ca", "2a", 0, 0, 0], ["Zn", "4i", 0.3283, 0, 0.0226], ["Se", "4i", 0.2082, 0, 0.1784], ["Se", "4i", 0.4775, 0, 0.243]], "relaxed_in": "r²SCAN+rVV10", "starting_structure": "a calculated one from the Alexandria database"}, "values": {"band_gap_eV": 2.77, "gap_type": "indirect", "valence_top_at": "zone-boundary point k = (1, 0, −0.5)", "conduction_bottom_at": "Γ", "least_direct_gap_eV": 2.88, "least_direct_gap_at": "Γ", "band_gap_with_spin_orbit_eV": 2.75}, "ground_state": {"method": "r²SCAN+rVV10", "program": "dft", "energy_above_hull_meV_per_atom": 4, "band_gap_eV": 2.25, "magnetic_order": "none"}, "notes_on_the_results": {"notes": ["The gap with spin–orbit coupling is HSE06's, less the 0.02 eV that the coupling takes from the gap in r²SCAN on this structure.", "In r²SCAN the coupling makes the gap direct."]}, "run_times": {"this_property": ["HSE06 single point with band energies (9 atoms, 48 k-points, bands at 2 k-points): 11 s on 16 vCPUs (AMD EPYC).", "r²SCAN single point, 2 runs (9 atoms): 11 s (48 k-points) and 20 s (160 k-points) on 4 vCPUs (Intel Xeon).", "r²SCAN single point with band energies, 2 runs (9 atoms, 48 k-points): 15 s (bands at 21 k-points) and 25 s (bands at 91 k-points) on 4 vCPUs (Intel Xeon).", "r²SCAN+SOC single point with band energies (9 atoms, 48 k-points, with a search for the band edges over many further k-points): 22 s on 16 vCPUs (Intel Xeon).", "Together these used 14 vCPU-minutes.", "Of these, the runs added for a study of the band edges with spin–orbit coupling (methods run: r²SCAN, r²SCAN+SOC) used 11 vCPU-minutes.", "A calculation may also rest on runs that weren't added for it."]}}